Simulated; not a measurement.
{"formula": "La8RhIr3Au3", "space_group": "R-3m", "property": "plasma frequency and Fermi velocity", "method": {"name": "r²SCAN", "program": "The DFT code and BoltzTraP2 26.3.1", "known_error": "In our tests on 28 metals, its plasma frequencies missed the measured ones by 13% in the median and were mostly too high, most of all in the magnets Fe and FeSn, at 1.7 and 2.6 times the measured."}, "notes": ["BoltzTraP2 interpolated the bands from 3009 irreducible k-points. The sums over the Fermi surface are at 300 K, without spin–orbit coupling. The plasma frequency is Drude's, unscreened. All electrons are taken to have one mean free path λ, which isn't calculated. Correlations that make electrons heavier are left out."], "structure": {"cell": {"a": 8.458, "c": 21.529}, "sites": [["La", "6c", 0, 0, 0.2607], ["La", "18h", 0.165, 0.835, 0.0719], ["Rh", "3a", 0, 0, 0], ["Ir", "9e", 0.5, 0, 0], ["Au", "9d", 0.5, 0, 0.5]], "relaxed_in": "r²SCAN", "starting_structure": "a calculated one from the Alexandria database"}, "values": {"plasma_frequency_eV": 2.21, "rms_fermi_velocity_1e5_m_per_s": 3.49, "resistivity_times_mean_free_path_1e-16_ohm_m2": 37.9, "lowest_plasma_frequency_eV": 2.15, "highest_plasma_frequency_eV": 2.34, "resistivity_times_mean_free_path_along_best_axis_1e-16_ohm_m2": 30.1, "resistivity_times_mean_free_path_along_worst_axis_1e-16_ohm_m2": 43.5}, "ground_state": {"method": "r²SCAN", "program": "dft", "energy_above_hull_meV_per_atom": 34, "magnetic_order": "none"}, "notes_on_the_results": {"notes": ["The plasma frequency is 2.15 eV in the ab plane and 2.34 along c, with a root mean square of 2.21. On their own k-mesh, these sums have 0.46 states per eV and atom at the Fermi level.", "The resistivity times λ is 43.5 × 10⁻¹⁶ Ω m² in the ab plane and 30.1 along c, with a harmonic mean of 37.9."]}, "run_times": {"this_property": ["r²SCAN single point with band energies, 15 runs (15 atoms, 5×5×5 k-mesh): from 12 s (bands at 32 k-points) to 99 s (bands at 753 k-points) on 16 vCPUs, summing to 14 min.", "BoltzTraP2, band interpolation and Boltzmann transport, 6 runs (15 atoms, 8 bands): from 4 s (32 irreducible k-points) to 1.7 min (3,009 irreducible k-points) on 4 vCPUs (AMD EPYC), summing to 2.2 min.", "Together these used 3.8 vCPU-hours."]}}